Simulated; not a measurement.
{"formula": "CsLiHfF6", "space_group": "P-31c", "property": "refractive index and optical absorption", "method": {"name": "r²SCAN by independent particles, moved to HSE06's gap, without excitons, local fields, phonons or spin–orbit coupling", "program": "dft", "known_error": "In our tests on 54 crystals with direct gaps over 1.2 eV, it missed the refractive index measured below the gap by 3% on average, while Abbe numbers were about a quarter too high, and absorption near the edge was often only half the measured."}, "notes": ["The onsets rest on HSE06's gap, which is too narrow in such halides, and leave out excitons, which lower a real edge and so take back part of that error. In our tests on five, that gap lay from 1.5 eV under the measured edge of absorption to 0.3 above it.", "The remaining notes are on the crystal's structure and ground state.", "The gap of a halide in r²SCAN is typically 25 to 35% too narrow, by our tests."], "values": {"refractive_index_at_long_wavelengths": 1.43, "electronic_permittivity": 2.04, "refractive_index_at_589_nm": 1.44, "birefringence_at_long_wavelengths": 0.0, "birefringence_at_589_nm": 0.0, "abbe_number": 88, "onset_of_direct_absorption_at_1_per_μm_eV": 9.44, "onset_above_band_gap_eV": 0.33, "onset_of_direct_absorption_at_10_per_μm_eV": 9.84, "direct_absorption_at_589_nm_per_μm": 0, "efficiency_of_an_ideal_solar_cell_0.5_μm_thick_by_direct_absorption_percent": 0.0}, "structure": {"cell": {"a": 5.429, "c": 13.047}, "sites": [["Cs", "2b", 0, 0, 0], ["Li", "2c", "1/3", "2/3", 0.25], ["Hf", "2d", "2/3", "1/3", 0.25], ["F", "12i", 0.0061, 0.3936, 0.6628]], "relaxed_in": "r²SCAN", "starting_structure": "a calculated one from the Alexandria database"}, "ground_state": {"method": "r²SCAN", "program": "dft", "energy_above_hull_meV_per_atom": 33, "magnetic_order": "none"}, "notes_on_the_results": {"notes": ["Every transition is moved up by 1.19 eV, which makes the least direct gap 9.12 eV, as in HSE06. That is also its band gap.", "The transition across r²SCAN's least direct gap, at Γ, is weak: its Kane energy 2|p|²/m is 0.73 eV, as a mean over polarisations (0.00 across c and 2.2 along c). The first transition at that point whose mean Kane energy is 1 eV or more lies 0.35 eV higher.", "Direct absorption that is under 1 per μm, but can still matter in a thick piece, begins at the least direct gap of 9.12 eV.", "Some polarisation reaches 1 per μm at 9.18 eV, and at 9.47 eV all of them do, a spread of 0.30 eV. By axis, it is first reached at 9.47 eV across c and 9.18 eV along c.", "Up to 16 eV, the mean ε₂, smoothed by 0.1 eV, has peaks of 4.6 at 10.4 eV, 1.3 at 12.1 eV and 2.5 at 15.1 eV."]}, "run_times": {"this_property": ["HSE06 single point with band energies (18 atoms, 32 k-points, bands at 1 k-point): 26 s on 16 vCPUs (Intel Xeon).", "r²SCAN single point with independent-particle optics (18 atoms, 75 k-points, 171 bands, k·p interpolation between the k-points): 83 s on 4 vCPUs (Intel Xeon).", "r²SCAN single point with independent-particle optics (18 atoms, 75 k-points, 1 k-point for the optics, 62 empty bands): 26 s on 4 vCPUs (Intel Xeon).", "Together these used 14 vCPU-minutes."]}}